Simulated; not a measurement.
{"formula": "Sr6YMn(BO3)6", "space_group": "P-1", "property": "relaxed structure and formation energy", "method": {"name": "r²SCAN+U (U = 1.7 eV on Mn)", "program": "dft", "known_error": "On oxides and halides with a U in our tests, it missed measured formation enthalpies by 0.03 eV per atom and volumes by 1% on average. Its competing phases and elements may have used any of our builds. Put on one zero, their energies agreed within 0.13 meV per atom in nine of ten, but about one magnetic run in fifty ended in another state."}, "notes": ["A learned potential took the relaxation's first steps, and DFT finished it. No distortion of lower symmetry was looked for, except any that an order of spins or orbitals brings, so the crystal may be unstable against one.", "The hull is built from a list of measured and predicted phases of these elements, in the same method. Most of those were relaxed by a learned potential and then loosely by DFT, which in a few left the potential's cell as it was.", "The energies of the metals with a U, and of O₂, F₂ and Cl₂, each have a shift that is fitted to measured formation enthalpies.", "A label such as Sr1 counts that element's sites, in the structure's order.", "Our list of phases has no other structure of this formula, so none was compared.", "In our tests on oxides, the gap in r²SCAN with a U missed measured ones by 0.5 eV on average, and was about as often too wide as too narrow.", "r²SCAN+U can choose the wrong magnetic order, or give one to a crystal that really has none.", "With a U, an order of the d orbitals can distort a crystal far more than it really does."], "caution": "Some of these results are doubtful; see the notes after them.", "structure": {"cell": {"a": 7.629, "b": 7.636, "c": 7.786, "alpha": 104.65, "beta": 105.67, "gamma": 105.36}, "sites": [["Sr", "2i", 0.1648, 0.2639, 0.6536], ["Sr", "2i", 0.2703, 0.6494, 0.1625], ["Sr", "2i", 0.3487, 0.8311, 0.7356], ["Y", "1a", 0, 0, 0], ["Mn", "1h", 0.5, 0.5, 0.5], ["B", "2i", 0.0518, 0.3743, 0.2978], ["B", "2i", 0.2968, 0.0498, 0.3782], ["B", "2i", 0.3793, 0.2985, 0.0398], ["O", "2i", 0.008, 0.819, 0.7219], ["O", "2i", 0.0679, 0.5523, 0.8009], ["O", "2i", 0.183, 0.2779, 0.985], ["O", "2i", 0.2015, 0.9302, 0.4528], ["O", "2i", 0.2345, 0.5003, 0.4315], ["O", "2i", 0.2786, 0.9899, 0.1892], ["O", "2i", 0.4284, 0.2346, 0.4993], ["O", "2i", 0.442, 0.1862, 0.9215], ["O", "2i", 0.4926, 0.5627, 0.7892]], "relaxed_in": "r²SCAN+U (U = 1.7 eV on Mn)", "before_relaxation": {"source": "a calculated one from the Materials Cloud three-dimensional crystals database, as copied in the data set Massive Atomic Diversity", "space_group": "R-3", "cell": {"a": 12.094, "c": 9.131}, "sites": [["Sr", "18f", 0.0431, 0.4717, 0.3051], ["Y", "3a", 0, 0, 0], ["Mn", "3b", 0, 0, 0.5], ["B", "18f", 0.0574, 0.1932, 0.24], ["O", "18f", 0.0064, 0.2641, 0.1884], ["O", "18f", 0.0312, 0.8704, 0.15], ["O", "18f", 0.0452, 0.1598, 0.3875]]}}, "values": {"formation_energy_eV_per_atom": -3.117, "energy_above_hull_meV_per_atom": 0, "band_gap_eV": 1.48, "gap_is_direct": true, "least_direct_gap_eV": 1.48, "density_g_per_cm3": 4.3, "volume_Å3_per_atom": 12.33, "magnetic_order": "ferromagnetic", "kind_of_order_is_decided_in_this_method": false, "net_moment_μB_per_formula_unit": 4.0, "dimensions_of_bonding": 3, "is_polar": false, "nearest_neighbours_Å": {"B–O": 1.36, "Mn–O": 1.95, "Y–O": 2.26, "Sr–O": 2.52}, "neighbours": {"Sr1, Sr2 and Sr3": "9 O at 2.52 to 2.96 Å", "Y": "6 O (2 at 2.26, 2 at 2.27 and 2 at 2.28 Å) [YO₆ octahedron, angles 85 to 95°]", "Mn": "6 O (4 at 1.95 and 2 at 2.20 Å) [MnO₆ octahedron, uneven bonds, angles 82 to 98°]", "B1, B2 and B3": "3 O at 1.36 to 1.40 Å", "O1, O3 and O6": "1 B at 1.38 to 1.39 Å, 1 Y at 2.26 to 2.28 Å and 2 Sr at 2.52 to 2.69 Å", "O2, O4 and O8": "1 B at 1.36 to 1.37 Å and 4 Sr at 2.53 to 2.96 Å", "O5 and O7": "1 B at 1.40 Å, 1 Mn at 1.95 Å (B–O–Mn 136 to 139°) and 3 Sr at 2.63 to 2.86 Å", "O9": "1 B at 1.37 Å, 1 Mn at 2.20 Å (B–O–Mn 132°) and 3 Sr (1 at 2.63, 1 at 2.64 and 1 at 2.74 Å)"}, "shortest_distances_of_other_pairs_Å": {"Sr–B": 2.89, "Sr–Mn": 3.37, "Sr–Sr": 3.85}, "lowest_mixture_of_other_formulas": [{"formula": "Sr3(BO3)2", "space_group": "R-3c", "share_of_atoms": 0.516, "formation_energy_eV_per_atom": -3.178, "structure_is_from": "the Materials Project"}, {"formula": "SrMnO(BO3)", "space_group": "Pnma", "share_of_atoms": 0.219, "formation_energy_eV_per_atom": -2.745, "structure_is_from": "OQMD"}, {"formula": "YBO3", "space_group": "Cmcm", "share_of_atoms": 0.156, "formation_energy_eV_per_atom": -3.466, "structure_is_from": "the Materials Project"}, {"formula": "SrB2O4", "space_group": "P2_1/c", "share_of_atoms": 0.109, "formation_energy_eV_per_atom": -3.008, "structure_is_by_analogy": true}], "energy_above_that_mixture_meV_per_atom": -8}, "notes_on_the_results": {"notes": ["Another state ties with parallel spins, which are shown by convention.", "The crystal's relaxation began in space group R-3 with 32 atoms in the primitive cell, and didn't keep that symmetry.", "Through its 9 O, each Sr shares faces with 2 Sr and 1 Mn, edges with 5 Sr and 3 B, and corners with 4 Sr, 2 Y and 3 B. Through its 6 O, Y shares corners with 12 Sr and 6 B. Through its 6 O, Mn shares faces with 6 Sr, and corners with 6 B. Through its 3 O, each B shares edges with 3 Sr, and corners with 3 Sr, 1 Y and 1 Mn.", "The formation energy is relative to fcc Sr (ferromagnetic in r²SCAN, unlike the real metal; the moments lower that metal by about 8 meV per Sr atom), hcp Y (ferromagnetic in r²SCAN, unlike the real metal; the moments lower that metal by about 40 meV per Y atom), Mn's fitted energy, α-rhombohedral B and O₂'s fitted energy.", "The SrB₂O₄ in the mixture lies 7 meV per atom below a measured form, which is in space group Pbcn (COD 2004652).", "The magnetic order is undecided, since the lowest states are too close to rank with confidence. The spins lie 7.6 Å or more apart and hardly couple, so they would be paramagnetic at all but the lowest temperatures.", "The gap depends on the order: in r²SCAN+U and on the same k-points, another state, with opposed spins and no net moment, has a gap that is 0.07 eV wider.", "Occupations of the d shells' natural orbitals, out of 1 for each spin, with U = 1.7 eV on Mn: Mn, majority 1.00 × 3, 0.99, 0.44 and minority 0.23, 0.15, 0.08, 0.07, 0.05.", "The electrons with a U may settle in several states, and this is the lowest that a search found in this cell. The orbitals with a U have less symmetry than the starting structure, and the atoms were free to follow.", "The band gap is direct, at the zone-boundary point k = (0, 0, 0.5). Both edges of the gap belong to the majority spin. The conduction bands are as low at Γ, to within 0.01 eV. Here k is in the reciprocal axes of the conventional cell."]}, "run_times": {"relaxation_and_ground_state": ["The learned potential PET-OMat, first guess at the structure, which DFT may not use (32 atoms): 10 s on 4 vCPUs (AMD EPYC).", "r²SCAN+U single point (32 atoms, 3×3×3 k-mesh, spin-polarised): 14 s on 16 vCPUs (AMD EPYC).", "r²SCAN+U search for the lowest filling of the orbitals, 3 runs (32 atoms, spin-polarised, light settings): from 22 s (8 k-points) to 4.3 min (2×2×2 k-mesh) on 4 vCPUs (AMD EPYC), summing to 5.0 min.", "r²SCAN+U single point, 24 runs (spin-polarised): from 10 s (32 atoms, 18 k-points, light settings) to 41 s (64 atoms, 24 k-points, light settings) on 16 vCPUs, summing to 7.8 min.", "r²SCAN+U relaxation, 6 runs (spin-polarised): from 48 s (32 atoms, 100 k-points, 2 steps) to 2.1 min (32 atoms, 54 k-points, 14 steps) on 16 vCPUs, summing to 7.1 min.", "r²SCAN+U single point with band energies, 3 runs (32 atoms, 120 k-points, spin-polarised): from 45 s (bands at 30 k-points) to 88 s (bands at 124 k-points) on 16 vCPUs (AMD EPYC), summing to 3.2 min.", "Together these used 5.2 vCPU-hours."]}}